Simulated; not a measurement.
{"material": "amorphous Al₃₂La₃₁Si₂₅Zr₁₂ oxide", "nominal_atomic_percent": {"Al": 11.92, "La": 11.55, "O": 62.76, "Si": 9.31, "Zr": 4.47}, "how_its_cells_were_made": "The learned potential PET-MAD-S 1.6 cooled 6 melts of about 102 atoms (starting temperature 3800 to 4300 K) at 84 to 94 K/ps, with its pressure corrected to DFT's, to 45% of their starting temperature, and then to 300 K in a few ps. VASP, in r²SCAN+rVV10 without spin, then relaxed each glass's atoms and volume at 0 K. Springs kept the hot anions from pairing. So fast a quench leaves more disorder than a real glass has, and the composition may really crystallise or unmix.", "cell": "Number 5 of 6. One cell's values scatter about the glass's.", "atoms_in_the_cell": {"Al": 12, "La": 12, "O": 64, "Si": 9, "Zr": 5}, "structure": {"method": "A learned potential's quench, last relaxed in r²SCAN+rVV10 by our DFT code.", "cubic_cell_side_angstrom": 11.191, "positions_angstrom": {"Al": [[3.25, 1.5, 4.64], [2.0, 3.96, 2.83], [3.7, 9.27, 10.19], [10.54, 1.75, 0.26], [6.74, 8.93, 9.63], [7.73, 7.34, 1.07], [3.86, 9.77, 4.37], [0.79, 10.06, 0.13], [5.99, 0.55, 5.55], [10.96, 6.56, 6.82], [9.82, 6.51, 2.43], [4.15, 9.29, 7.22]], "La": [[2.77, 0.56, 1.57], [2.56, 0.73, 8.62], [9.93, 2.92, 7.36], [1.98, 7.01, 1.23], [3.64, 6.27, 5.28], [4.17, 6.28, 9.27], [10.05, 7.03, 9.89], [7.3, 9.12, 3.89], [7.32, 5.28, 4.87], [0.74, 9.18, 3.84], [9.17, 1.22, 3.49], [8.2, 3.93, 0.73]], "O": [[8.47, 7.54, 2.76], [0.16, 7.2, 2.75], [1.57, 9.42, 1.6], [5.29, 4.47, 5.77], [2.92, 1.7, 10.8], [9.38, 4.95, 3.18], [3.42, 1.82, 6.34], [5.83, 4.44, 8.6], [4.98, 9.81, 3.04], [3.07, 5.37, 2.92], [0.4, 5.09, 7.7], [9.78, 3.12, 4.99], [8.93, 9.41, 6.16], [1.66, 3.79, 1.12], [10.23, 5.66, 5.48], [5.26, 8.17, 10.05], [7.05, 10.65, 9.99], [9.27, 6.27, 0.79], [9.83, 2.54, 1.63], [4.28, 7.61, 1.62], [2.73, 11.09, 4.12], [11.14, 10.11, 7.42], [7.4, 0.1, 4.69], [9.34, 0.78, 7.02], [4.67, 2.06, 8.98], [4.68, 2.07, 1.64], [2.13, 4.23, 9.67], [7.23, 2.1, 2.54], [0.51, 5.72, 10.99], [2.93, 8.33, 4.37], [2.79, 7.72, 10.37], [2.56, 2.42, 3.38], [11.02, 3.14, 10.43], [0.74, 4.38, 3.92], [0.59, 7.93, 5.92], [7.47, 7.44, 5.67], [7.23, 8.61, 8.02], [8.06, 8.28, 10.69], [4.35, 10.19, 8.71], [9.42, 7.19, 7.53], [5.54, 6.61, 3.9], [0.5, 0.53, 0.72], [4.24, 7.55, 7.17], [5.1, 1.57, 4.24], [2.1, 10.26, 10.18], [8.89, 10.46, 2.13], [6.63, 8.78, 1.46], [9.24, 0.87, 10.65], [2.39, 9.63, 7.07], [6.76, 5.87, 1.17], [8.02, 4.58, 7.04], [10.49, 9.28, 10.9], [10.61, 10.88, 4.89], [6.43, 2.41, 10.84], [3.07, 4.55, 7.35], [5.7, 4.0, 3.1], [1.14, 2.61, 7.81], [6.19, 1.52, 7.0], [4.91, 10.21, 5.79], [4.32, 10.04, 0.54], [0.71, 7.65, 8.31], [8.24, 5.2, 9.69], [7.98, 2.8, 8.8], [4.3, 4.88, 0.24]], "Si": [[8.25, 8.11, 6.9], [5.7, 2.4, 2.88], [9.98, 10.65, 6.38], [10.42, 4.5, 4.39], [7.47, 4.39, 8.54], [5.04, 9.03, 1.58], [0.99, 4.18, 10.9], [1.66, 4.12, 8.07], [0.99, 8.84, 7.27]], "Zr": [[8.76, 10.29, 0.19], [5.02, 5.71, 2.14], [4.78, 3.16, 7.08], [4.45, 2.94, 10.93], [6.67, 1.31, 9.18]]}}, "density": {"method": "The volume that VASP's r²SCAN+rVV10 gave after the learned potential's quench.", "known_error": "It was 4% from the measured density (root mean square) in 45 oxide glasses and dense films.", "g_per_cm3": 4.41}, "thermal_conductivity": {"method": "Calculated by the harmonic theory of Allen and Feldman, in r²SCAN+rVV10 without spin, by our plane-wave PAW DFT code. That relaxed the cell's atoms again at its volume, to 0.003 eV/Å, and found its force constants by perturbation theory, at 500 eV and Γ. They were interpolated to 4×4×4 wavevectors, with the long-ranged forces of the Born charges. A mode's diffusivity sums its couplings to the others by the heat flux, and we gave that sum's delta function a Gaussian's standard deviation of 1.2 meV, which is four spacings of the lower half of the modes. The modes have Bose–Einstein statistics, and the structure is frozen at every temperature. Anharmonicity, the long free paths of sound waves, any electrons' heat and a film's interfaces are left out.", "known_error": "It usually reads low, and it failed its check on films. For about 55 bulk oxide glasses at room temperature, it gave a median 0.8 of the measured value, and 0.65 to 1.1 for eight in ten. About a quarter of those were measured as diffusivities, which we multiplied by our own heat capacities. For 19 oxide and nitride films the median was 0.8 too, but that range was 0.5 to 1.6, and it predicted the changes between one laboratory's films no better than assuming none. In–Zn and In–Ga–Zn oxides read 0.45 to 0.75, and no oxide of Hf or Zr could be checked. Other temperatures are nearly unchecked, and the cold values can be much lower still, as Si₃N₄'s was at 100 K.", "cautions": ["Some of these results are doubtful; see the notes after them."], "at_300_k_w_per_m_k": 0.768, "along_x_y_and_z_at_300_k_w_per_m_k": [0.728, 0.759, 0.819], "by_temperature_w_per_m_k": {"100 K": 0.388, "150 K": 0.534, "200 K": 0.639, "250 K": 0.714, "300 K": 0.768, "400 K": 0.837, "500 K": 0.876, "600 K": 0.901}, "notes_on_the_results": {"cautions": ["In this cell, some interpolated modes away from Γ are imaginary, and are left out."]}}, "dielectric_response": {"method": "Perturbation theory in r²SCAN+rVV10 by our DFT code, on a shifted 2×2×2 mesh, with the ions' part from the harmonic modes at Γ. One soft mode can dominate that part in a cell.", "known_error": "These weren't themselves checked against measurements. In 356 oxide cells both constants were a median 2% above those of a method in VASP, whose static constant erred by about 25% against measured oxides. That one was 1.6 to 1.8 times too high for five of nine films with much La or Zr, and only 0.4 to 0.6 of the four highest measured constants, those of Nb₂O₅, SrTa₂O₆, LaLuO₃ and a bismuth borate.", "electronic_dielectric_constant": 3.3, "static_dielectric_constant": 13.3, "mean_born_charges_e": {"Al": 2.76, "La": 4.05, "O": -2.09, "Si": 3.25, "Zr": 4.55}}, "run_times": ["r²SCAN+rVV10 relaxation, perturbation theory with a field and Allen–Feldman sums in our DFT code (102 atoms): 490 s on 16 vCPUs (AMD EPYC)."]}